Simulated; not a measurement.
{"formula": "TlPuS2", "space_group": "P6_3/mmc", "property": "band gap", "method": {"name": "HSE06, without phonons or spin–orbit coupling", "program": "dft", "known_error": "We have no test on such magnets, and in our tests on four magnetic dioxides of actinides HSE06 missed the measured gap by 0.3 eV on average."}, "notes": ["HSE06's band edges were sought on its k-mesh, at points where the ground state's bands lie at or near their edges, and where its own levels pointed to a narrower gap. So a place that symmetry doesn't fix is usually taken from those bands, and is only rough.", "Spin–orbit coupling, which is left out, splits a partly filled f shell, and may change this gap markedly.", "Coordinates of k are in the reciprocal axes of the conventional cell.", "The remaining notes are on the crystal's structure and ground state.", "A partly filled 5f shell has several states in r²SCAN, and a calculation can end in one that is up to 0.1 eV per atom above the lowest, with another gap and another ranking of the magnetic orders.", "r²SCAN puts the filled 5f levels of plutonium too high and the empty ones too low, so the real gap may be much wider than r²SCAN's.", "r²SCAN+rVV10 can choose the wrong magnetic order, or give one to a crystal that really has none."], "caution": "The crystal's structure or ground state is in some doubt; see the notes after the results.", "structure": {"cell": {"a": 4.104, "c": 14.766}, "sites": [["Tl", "2c", "1/3", "2/3", 0.25], ["Pu", "2a", 0, 0, 0], ["S", "4f", "1/3", "2/3", 0.6008]], "relaxed_in": "r²SCAN+rVV10", "starting_structure": "a calculated one from the Alexandria database"}, "values": {"band_gap_eV": 1.69, "gap_type": "indirect", "valence_top_at": "Γ", "conduction_bottom_at": "near k = (0.33, 0.33, 0.5)", "least_direct_gap_eV": 2.62, "least_direct_gap_at": "M", "band_gap_with_spin_orbit_eV": null}, "ground_state": {"method": "r²SCAN+rVV10", "program": "dft", "energy_above_hull_meV_per_atom": 0, "band_gap_eV": 0.25, "band_gap_with_spin_orbit_eV": 0.28, "magnetic_order": "antiferromagnetic", "kind_of_order_is_decided_in_this_method": false}, "notes_on_the_results": {"notes": ["HSE06 with spin–orbit coupling isn't set up here for magnets. The change that the coupling makes in r²SCAN+rVV10 would leave a gap of 1.72 eV, but what it does to this partly filled shell there needn't hold in HSE06.", "The remaining notes are on the crystal's structure and ground state.", "The ground state's moments on plutonium are the spins alone, without the orbital moments that spin–orbit coupling brings. The real moments on plutonium, and their order, may be quite different, or they may vanish.", "The magnetic order is undecided, since the lowest states are too close to rank with confidence.", "The gap depends on the order: in r²SCAN+rVV10 and on the same k-points, another state, with a net moment of 5.0 μB per formula unit, has a gap that is 0.13 eV narrower.", "A distortion to a lower symmetry strains the crystal by up to 0.7% and shifts atoms by up to 0.02 Å, which is averaged out in the structure that is given."]}, "run_times": {"this_property": ["HSE06 single point with band energies, 2 runs (8 atoms, 30 k-points, bands at 7 k-points, spin-polarised): 5.5 to 14 min each on 16 vCPUs (Intel Xeon).", "PBEsol+U single point, 2 runs (8 atoms, 12 k-points, spin-polarised): 8 to 19 s each on 4 vCPUs (Intel Xeon).", "PBEsol+U search for the lowest filling of the orbitals (8 atoms, 12 k-points, spin-polarised, light settings): 67 s on 4 vCPUs (Intel Xeon).", "Together these used 5.4 vCPU-hours."]}}